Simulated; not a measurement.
{"formula": "Cu2CdSnSeS3", "space_group": "Cm", "property": "surface energy and band edges", "of": {"face": "(0 1 0)", "termination": "CuS, with CdSnSeS at 1.90 Å beneath it as cut"}, "method": {"name": "r²SCAN on a slab, with HSE06 for the band edges that are marked so", "program": "dft", "known_error": "In our tests on ten faces, ionisation energies were on average 0.4 eV off in HSE06 and 0.8 in r²SCAN, and up to 1.1 and 1.7 too low (MgO), and seven faces' affinities 0.3 and 0.4 eV off on average, and up to 0.9 and 1.2; the surface energy is untested."}, "notes": ["The cut parts a slightly buckled plane of atoms, and a face that ends in the whole plane can have very different values.", "The cut breaks 4.5 Cd–S (2.55 Å), 4.5 Cu–S (2.31 Å) and 4.5 Cu–Se (2.46 Å) bonds per nm², for the two new faces together.", "The slab is bare and stoichiometric. A learned potential (PET-OMat) chose its cut and starting positions, from which r²SCAN relaxed it, with its middle held. A reconstruction may have been missed.", "The values leave out spin–orbit coupling.", "The remaining notes are on the crystal's structure and ground state.", "r²SCAN puts Cu's and Ag's filled d levels too high, so such a compound's gap is typically 0.6 to 1.1 eV too narrow, and can close."], "structure": {"cell": {"a": 7.983, "b": 7.986, "c": 6.79, "beta": 125.66}, "sites": [["Cu", "4b", 0, 0.2354, 0], ["Cd", "2a", 0.4931, 0, 0.4782], ["Sn", "2a", 0.9869, 0, 0.4844], ["Se", "2a", 0.3792, 0, 0.773], ["S", "2a", 0.8859, 0, 0.7622], ["S", "4b", 0.3524, 0.2596, 0.2079]], "relaxed_in": "r²SCAN", "starting_structure": "a calculated one from the Open Quantum Materials Database", "slab": {"atoms": 40, "thickness_A": 20.0, "surface_cell": {"a": 6.79, "b": 6.83, "gamma": 108.2}}}, "values": {"surface_energy_J_per_m2": 0.58, "ionisation_energy_eV": 5.58, "electron_affinity_eV": 5.35, "ionisation_energy_hse06_eV": 6.17, "electron_affinity_hse06_eV": 5.2, "gap_at_face_eV": 0.23, "tensile_surface_stress_averaged_over_directions_N_per_m": 0.0, "outer_atoms_move_out_from_slab_middle_A": {"Cu": -0.61, "S": 0.28}}, "ground_state": {"method": "r²SCAN", "program": "dft", "energy_above_hull_meV_per_atom": 17, "magnetic_order": "none"}, "notes_on_the_results": {"notes": ["Another cut of this face gives 0.5 J/m², as the mean of its two sides.", "Another cut of this face gives 0.53 J/m², as the mean of its two sides."]}, "run_times": {"this_property": ["The learned potential PET-OMat, first guess at the structure, which DFT may not use (8 atoms): 10 s on 4 vCPUs (AMD EPYC).", "The learned potential PET-OMat, screening and relaxations of candidate slabs, 4 runs (at most 128 atoms): from 45 s (1 face) to 2.8 min (13 faces) on 16 vCPUs, summing to 5.6 min.", "r²SCAN single point, 26 runs: from 20 s (16 atoms, 108 k-points) to 5.6 min (80 atoms, 35 k-points, cell with vacuum) on 16 vCPUs (AMD EPYC), summing to 36 min.", "r²SCAN single point, 6 runs: from 20 s (8 atoms, 225 k-points) to 39 s (24 atoms, 9 k-points, cell with vacuum) on 4 vCPUs (AMD EPYC), summing to 3.2 min.", "r²SCAN single point, 3 runs (8 atoms): from 14 s (175 k-points) to 1.9 min (1,120 k-points) on 4 vCPUs, summing to 2.5 min.", "r²SCAN relaxation in a fixed cell, 14 runs (cell with vacuum): from 22 s (24 atoms, 16 k-points, 4 steps) to 6.9 min (80 atoms, 20 k-points, 6 steps) on 16 vCPUs (AMD EPYC), summing to 20 min.", "HSE06 single point with band energies, 2 runs (8 atoms, 80 k-points): 23 s (bands at 1 k-point) and 36 s (bands at 5 k-points) on 16 vCPUs (AMD EPYC).", "HSE06 single point (8 atoms, 80 k-points): 68 s on 16 vCPUs (AMD EPYC).", "r²SCAN single point with band energies, 2 runs (8 atoms, bands at 1 k-point): 13 s (80 k-points) and 16 s (5×5×5 k-mesh) on 4 vCPUs (AMD EPYC).", "r²SCAN single point with band energies (40 atoms, 25 k-points, bands at 20 k-points, cell with vacuum): 81 s on 16 vCPUs (AMD EPYC).", "HSE06 single point, 5 runs (cell with vacuum): from 67 s (24 atoms, 9 k-points) to 4.8 min (48 atoms, 6 k-points) on 16 vCPUs (AMD EPYC), summing to 9.4 min.", "Together these used 20 vCPU-hours.", "These runs were for 7 cuts of its faces together."]}}